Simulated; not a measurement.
{"material": "amorphous Nb₄₄Si₃₄Ti₂₂ oxide", "family": "optical oxide films and glasses", "design": {"base": "Nb", "second": "Ti", "second_percent": 22, "third": "Si", "third_percent": 34, "fourth": null, "fourth_percent": 0}, "nominal_atomic_percent": {"Nb": 13.66, "O": 68.94, "Si": 10.56, "Ti": 6.83}, "method": "One cell of this glass, which learned potentials quenched from the melt and DFT then relaxed. One cell's values scatter about the glass's. Springs kept the hot anions from pairing. So fast a quench leaves more disorder than a real glass has, and the composition may really crystallise or unmix. VASP then calculated the cells in r²SCAN+rVV10 at one k-point, without spin. A cell counts as relaxed if no force is over 0.15 eV/Å. A learned potential proposes how the ions follow a strain or a field, and directions in which it slides are pinned. That can leave one cell's modulus a fifth too high. The moduli are Voigt's averages, an upper bound. Neighbours are counted within 1.32 times the cation's usual distance to its three nearest anions, and their means are over the cations. The mean bond length averages each kind of bond's median. The formation energy is from the elements' crystals and molecules, whose runs had their own cutoff and k-meshes, with no correction. The electrons' responses are plain r²SCAN's. The spectrum is of independent electrons on a finer mesh, with the empty bands raised by HSE06's shift. Tauc's line is fitted where α is 30,000 to 200,000 per cm, and no gap is given where it ends well below the cells' lowest transitions. The index is at 633 nm, from ε∞ in a finite field, with that spectrum's dispersion.", "check_against_measurements": {"summary": "Against measurements on dense films and bulk glasses of oxides and oxynitrides, this method's mean error, and its root-mean-square error in a change, were: density 1% low and 5% (45 cases); Young's modulus 18% low and 21% (29 cases); index 1% high and 3% (34 cases); dielectric constant κ 3% low and 37% (76 cases); Tauc gap 13% low and 23% (31 cases, and 1 with no value). Over amorphous materials of all sorts, they were 1% high and 2% for 50 bond lengths, and 1% high and 13% for 53 coordination numbers. No formation energy or thermal conductivity was compared.", "properties": {"density": {"bar": "met", "least_change_taken_as_resolved": "12%"}, "Young's modulus": {"bar": "missed, with an error in a change of 21% (23% among films), against a bar of 11% and 64% for predicting no change", "least_change_taken_as_resolved": "26%"}, "refractive index": {"bar": "missed, with an error in a change of 4.1% among films, against a bar of 3.5% and 19% for predicting no change", "least_change_taken_as_resolved": "7%"}, "dielectric constant κ": {"bar": "missed, with an error in a change of 37% (45% among films), against a bar of 15% and 90% for predicting no change", "least_change_taken_as_resolved": "57%"}, "Tauc gap": {"bar": "missed, with an error in a change of 23%, against a bar of 9% and 39% for predicting no change", "least_change_taken_as_resolved": "26%"}, "mean bond length": {"bar": "missed, with an error in a change of 2.7% among films, against a bar of 2% and 22% for predicting no change", "least_change_taken_as_resolved": "4%"}, "mean coordination number": {"bar": "missed, with an error in a change of 13% (15% among films), against a bar of 10% and 69% for predicting no change", "least_change_taken_as_resolved": "17%"}}}, "atoms_in_the_cell": {"Nb": 14, "O": 71, "Si": 11, "Ti": 7}, "density_g_per_cm3": 3.52, "youngs_modulus_gpa": 74.567, "mean_coordination": 4.969, "mean_bond_length_angstrom": 1.846, "formation_energy_ev_per_atom": -2.946, "bulk_modulus_gpa": 57.459, "shear_modulus_gpa": 29.044, "failures": [], "structure_from_the_learned_potential": {"cubic_cell_side_angstrom": 11.341, "positions_angstrom": {"Nb": [[6.375, 0.137, 4.215], [4.968, 6.666, 1.645], [5.654, 9.364, 10.224], [0.32, 1.29, 8.311], [0.039, 2.595, 4.867], [0.703, 4.608, 10.712], [8.511, 4.725, 6.004], [4.916, 9.914, 1.917], [10.89, 6.923, 9.195], [4.104, 3.45, 0.532], [3.151, 6.967, 10.039], [7.513, 6.835, 8.741], [0.624, 1.728, 0.321], [8.592, 10.863, 8.68]], "O": [[5.368, 10.674, 0.305], [11.101, 9.091, 9.289], [1.491, 3.507, 4.249], [2.828, 2.33, 10.931], [6.003, 7.592, 5.074], [7.754, 0.499, 0.603], [4.873, 0.109, 3.11], [4.803, 3.576, 9.868], [2.287, 10.324, 4.885], [5.705, 8.29, 0.838], [9.767, 0.977, 8.873], [11.135, 9.543, 5.294], [10.027, 2.548, 3.501], [7.465, 9.688, 9.778], [6.596, 6.237, 2.629], [4.48, 3.336, 4.657], [7.604, 1.247, 3.566], [10.327, 1.063, 1.041], [3.796, 8.693, 9.987], [2.533, 4.989, 10.748], [0.384, 0.757, 4.55], [8.246, 6.207, 4.81], [5.15, 4.425, 7.05], [4.109, 6.092, 3.618], [0.578, 3.46, 0.988], [6.806, 9.832, 2.942], [9.363, 9.848, 7.431], [9.2, 10.268, 2.292], [8.897, 4.924, 2.735], [2.246, 1.184, 8.51], [0.315, 2.702, 9.952], [6.4, 10.147, 5.744], [3.668, 6.197, 8.34], [8.688, 5.746, 7.483], [8.673, 7.682, 2.561], [3.998, 10.478, 6.719], [9.697, 10.335, 11.013], [5.17, 10.657, 8.987], [3.507, 8.09, 5.498], [8.356, 8.985, 4.734], [1.433, 7.31, 9.724], [11.077, 6.029, 11.231], [0.064, 5.148, 8.9], [4.984, 1.887, 7.978], [2.995, 5.233, 5.806], [5.183, 5.105, 0.649], [4.567, 8.323, 3.052], [1.678, 0.574, 1.389], [0.8, 9.497, 0.413], [5.772, 1.27, 5.64], [10.848, 7.402, 7.425], [0.306, 11.08, 7.429], [1.76, 8.969, 7.14], [3.365, 3.813, 2.175], [3.089, 9.826, 1.629], [7.325, 8.035, 7.203], [2.754, 3.766, 7.986], [7.233, 0.306, 7.756], [6.007, 7.48, 9.647], [9.02, 7.194, 9.74], [7.935, 2.941, 1.329], [10.127, 4.059, 5.574], [0.547, 0.2, 10.23], [5.512, 2.186, 0.835], [7.253, 3.691, 4.63], [7.388, 3.382, 7.106], [7.192, 2.362, 10.127], [0.222, 2.377, 6.766], [0.689, 10.023, 2.902], [3.392, 7.004, 0.668], [6.99, 5.073, 9.233]], "Si": [[9.206, 11.22, 0.964], [8.111, 6.263, 3.169], [11.264, 10.071, 10.532], [7.082, 8.639, 5.727], [0.75, 10.514, 4.436], [3.604, 4.965, 7.281], [7.078, 1.981, 0.362], [8.324, 9.159, 3.106], [1.557, 10.304, 1.591], [4.526, 7.487, 4.44], [2.895, 9.472, 6.126]], "Ti": [[11.27, 9.228, 7.09], [5.903, 3.129, 5.847], [3.196, 4.391, 4.14], [5.385, 0.117, 7.374], [6.363, 3.426, 8.88], [3.426, 2.424, 8.98], [8.418, 3.183, 3.043]]}}, "structure_relaxed_by_dft": {"cubic_cell_side_angstrom": 11.327, "positions_angstrom": {"Nb": [[6.331, 0.199, 4.156], [4.942, 6.607, 1.656], [5.527, 9.284, 10.219], [0.288, 1.256, 8.325], [0.029, 2.625, 4.91], [0.758, 4.588, 10.676], [8.528, 4.833, 6.026], [4.879, 9.903, 1.91], [10.871, 6.861, 9.198], [4.101, 3.489, 0.457], [3.241, 6.905, 9.999], [7.452, 7.076, 8.796], [0.659, 1.706, 0.32], [8.566, 10.715, 8.774]], "O": [[5.354, 10.657, 0.295], [11.174, 8.982, 9.337], [1.536, 3.443, 4.275], [2.834, 2.28, 10.919], [5.999, 7.582, 5.049], [7.745, 0.531, 0.428], [4.803, 0.134, 3.107], [4.774, 3.577, 9.808], [2.265, 10.347, 4.964], [5.661, 8.279, 0.853], [9.737, 0.851, 8.906], [11.112, 9.504, 5.347], [10.022, 2.578, 3.53], [7.415, 9.236, 9.653], [6.592, 6.225, 2.616], [4.554, 3.337, 4.611], [7.518, 1.344, 3.468], [10.313, 1.054, 0.989], [3.677, 8.737, 10.024], [2.624, 4.917, 10.739], [0.327, 0.766, 4.621], [8.267, 6.268, 4.777], [5.154, 4.359, 7.054], [4.106, 6.093, 3.608], [0.621, 3.445, 0.974], [6.779, 9.878, 2.912], [9.373, 9.731, 7.537], [9.155, 10.306, 2.235], [8.916, 4.964, 2.698], [2.205, 1.149, 8.501], [0.323, 2.671, 9.942], [6.348, 10.179, 5.673], [3.658, 6.147, 8.27], [8.522, 5.936, 7.473], [8.641, 7.724, 2.519], [4.005, 10.455, 6.769], [9.635, 10.289, 10.929], [5.225, 10.614, 8.999], [3.503, 8.087, 5.506], [8.332, 9.025, 4.703], [1.503, 7.121, 9.677], [11.128, 5.996, 11.24], [0.014, 5.064, 8.903], [4.947, 1.805, 7.98], [3.022, 5.2, 5.76], [5.223, 5.133, 0.556], [4.562, 8.338, 3.064], [1.653, 0.542, 1.427], [0.698, 9.456, 0.508], [5.875, 1.301, 5.67], [10.856, 7.331, 7.428], [0.268, 11.024, 7.437], [1.786, 8.932, 7.197], [3.424, 3.898, 2.144], [3.048, 9.769, 1.619], [7.229, 8.147, 7.19], [2.742, 3.701, 7.945], [7.26, 0.201, 7.805], [5.732, 7.365, 9.631], [9.041, 7.137, 9.778], [8.013, 2.944, 1.277], [10.164, 4.164, 5.621], [0.564, 0.148, 10.241], [5.547, 2.247, 0.762], [7.328, 3.766, 4.626], [7.424, 3.461, 7.098], [7.232, 2.502, 10.048], [0.142, 2.366, 6.808], [0.678, 10.007, 2.979], [3.391, 6.973, 0.661], [6.96, 5.225, 9.236]], "Si": [[9.171, 11.23, 0.892], [8.116, 6.293, 3.139], [11.25, 10.013, 10.546], [7.04, 8.678, 5.68], [0.725, 10.518, 4.51], [3.594, 4.899, 7.242], [7.108, 2.059, 0.277], [8.295, 9.198, 3.072], [1.519, 10.259, 1.648], [4.511, 7.487, 4.435], [2.9, 9.457, 6.165]], "Ti": [[11.287, 9.163, 7.128], [5.977, 3.156, 5.797], [3.223, 4.351, 4.097], [5.417, 0.108, 7.361], [6.384, 3.613, 8.842], [3.426, 2.361, 8.954], [8.433, 3.224, 3.011]]}}, "run_times": ["melt and quench on the learned potential PET-MAD-S 1.6 (with VASP's single points, to correct its pressure), 6 runs (100 to 103 atoms): 3,591 to 7,209 s each on 4 vCPUs (Intel Xeon).", "r²SCAN+rVV10 relaxation in VASP, 6 runs (100 to 103 atoms): 464 to 3,316 s each on 16 vCPUs (AMD EPYC, Intel Xeon).", "r²SCAN response to a field in VASP, 4 runs (100 to 103 atoms): 3,484 to 3,922 s each on 16 vCPUs (AMD EPYC, Intel Xeon).", "r²SCAN response to a field in VASP (again, by damped steps, as the Born charges had missed their sum rule), 2 runs (103 atoms): 3,639 to 8,833 s each on 16 vCPUs (AMD EPYC).", "r²SCAN+rVV10 force constants in VASP, 4 runs (100 to 103 atoms): 642 to 1,808 s each on 16 vCPUs (AMD EPYC).", "r²SCAN+rVV10 elastic constants in VASP, 6 runs (100 to 103 atoms): 952 to 2,631 s each on 16 vCPUs (AMD EPYC, Intel Xeon).", "HSE06 levels in VASP, 4 runs (100 to 103 atoms): 295 to 541 s each on 16 vCPUs (AMD EPYC).", "r²SCAN optical spectrum in VASP, 4 runs (100 to 103 atoms): 727 to 1,623 s each on 16 vCPUs (AMD EPYC, Intel Xeon)."]}